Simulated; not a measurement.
{"formula": "Tm6Co30P19", "space_group": "P-6", "property": "electric field gradients and quadrupole couplings", "method": {"name": "r²SCAN", "program": "our DFT code", "known_error": "In our tests on 74 crystals, none a known magnet or with a U, 83 quadrupole couplings lay typically 10% from the measured ones, but small ones can be far off, and in four salts with nearly degenerate d orbitals Fe's Mössbauer splittings were mostly 1.6 to 3 times too large."}, "notes": ["The gradients are for atoms at rest. Vzz is the tensor's principal value of largest size. A coupling is the size of eQVzz/h, for the isotope's tabulated quadrupole moment Q (Stone, IAEA, INDC(NDS)-0833, 2021). A site's number counts its element's sites in the structure's order.", "In our tests on five metals of lanthanides with 4f in the core, each relaxed in both codes, our DFT code's and VASP's gradients at atoms other than the lanthanide and Pt differed by up to a quarter, and small ones and their asymmetries by more.", "Any hyperfine field from the 4f moments of Tm is left out.", "The remaining notes are on the crystal's structure and ground state.", "Tm is calculated as trivalent, with its 4f electrons held in the core, so their moment and levels are left out. Its PAW file is pslibrary's, regenerated with an added f projector that was set by agreement with VASP.", "r²SCAN puts the magnetic metals Cr, Fe and Co too low in energy beside many of their compounds, so one that has been made can seem unstable, most of all where that element is among its competing phases.", "r²SCAN can give a metal moments that are too large, or that the real one lacks, and can choose the wrong order."], "caution": "Some of these results are doubtful; see the notes after them.", "values": {"sites": {"Tm1": {"Vzz_1e21_V_per_m2": null}, "Tm2": {"Vzz_1e21_V_per_m2": null}, "Co1": {"Vzz_1e21_V_per_m2": -2.41, "asymmetry": 0.31, "Vzz_axis": "at right angles to c", "isotope": "59Co", "quadrupole_coupling_size_MHz": 24.5, "highest_NQR_line_MHz": 5.19}, "Co2": {"Vzz_1e21_V_per_m2": -2.02, "asymmetry": 0.15, "Vzz_axis": "at right angles to c", "isotope": "59Co", "quadrupole_coupling_size_MHz": 20.5, "highest_NQR_line_MHz": 4.38}, "Co3": {"Vzz_1e21_V_per_m2": -1.72, "asymmetry": 0.71, "Vzz_axis": "at right angles to c (towards a neighbouring P)", "isotope": "59Co", "quadrupole_coupling_size_MHz": 17.4, "highest_NQR_line_MHz": 3.54}, "Co4": {"Vzz_1e21_V_per_m2": -1.89, "asymmetry": 0.69, "Vzz_axis": "at right angles to c", "isotope": "59Co", "quadrupole_coupling_size_MHz": 19.2, "highest_NQR_line_MHz": 3.9}, "Co5": {"Vzz_1e21_V_per_m2": -2.08, "asymmetry": 0.33, "Vzz_axis": "at right angles to c", "isotope": "59Co", "quadrupole_coupling_size_MHz": 21.1, "highest_NQR_line_MHz": 4.47}, "Co6": {"Vzz_1e21_V_per_m2": -1.9, "asymmetry": 0.46, "Vzz_axis": "at right angles to c", "isotope": "59Co", "quadrupole_coupling_size_MHz": 19.3, "highest_NQR_line_MHz": 4.05}, "Co7": {"Vzz_1e21_V_per_m2": -1.99, "asymmetry": 0.67, "Vzz_axis": "at right angles to c", "isotope": "59Co", "quadrupole_coupling_size_MHz": 20.2, "highest_NQR_line_MHz": 4.13}, "Co8": {"Vzz_1e21_V_per_m2": -2.02, "asymmetry": 0.61, "Vzz_axis": "at right angles to c", "isotope": "59Co", "quadrupole_coupling_size_MHz": 20.5, "highest_NQR_line_MHz": 4.22}, "Co9": {"Vzz_1e21_V_per_m2": -1.75, "asymmetry": 0.18, "Vzz_axis": "at right angles to c", "isotope": "59Co", "quadrupole_coupling_size_MHz": 17.8, "highest_NQR_line_MHz": 3.8}, "Co10": {"Vzz_1e21_V_per_m2": -1.72, "asymmetry": 0.56, "Vzz_axis": "at right angles to c (towards a neighbouring P)", "isotope": "59Co", "quadrupole_coupling_size_MHz": 17.5, "highest_NQR_line_MHz": 3.62}, "P1": {"Vzz_1e21_V_per_m2": 5.54, "asymmetry": 0.04}, "P2": {"Vzz_1e21_V_per_m2": -0.27, "asymmetry": 0.01}, "P3": {"Vzz_1e21_V_per_m2": -1.72, "asymmetry": 0.54}, "P4": {"Vzz_1e21_V_per_m2": 2.99, "asymmetry": 0.88}, "P5": {"Vzz_1e21_V_per_m2": -0.58, "asymmetry": 0.54}, "P6": {"Vzz_1e21_V_per_m2": 3.01, "asymmetry": 0.76}, "P7": {"Vzz_1e21_V_per_m2": -0.35, "asymmetry": 0.6}}}, "structure": {"cell": {"a": 14.493, "c": 3.558}, "sites": [["Tm", "3j", 0.0963, 0.3925, 0], ["Tm", "3k", 0.3913, 0.2954, 0.5], ["Co", "3j", 0.028, 0.157, 0], ["Co", "3j", 0.0458, 0.7747, 0], ["Co", "3j", 0.2253, 0.6525, 0], ["Co", "3j", 0.4176, 0.1518, 0], ["Co", "3j", 0.5369, 0.463, 0], ["Co", "3k", 0.0745, 0.5375, 0.5], ["Co", "3k", 0.1354, 0.1114, 0.5], ["Co", "3k", 0.1513, 0.7349, 0.5], ["Co", "3k", 0.2739, 0.0499, 0.5], ["Co", "3k", 0.5735, 0.2249, 0.5], ["P", "1a", 0, 0, 0], ["P", "3j", 0.0616, 0.6297, 0], ["P", "3j", 0.2582, 0.1368, 0], ["P", "3j", 0.5473, 0.3175, 0], ["P", "3k", 0.1209, 0.2571, 0.5], ["P", "3k", 0.2303, 0.5474, 0.5], ["P", "3k", 0.4329, 0.0617, 0.5]], "relaxed_in": "r²SCAN", "starting_structure": "a calculated one from the Materials Project"}, "ground_state": {"method": "r²SCAN", "program": "our DFT code", "energy_above_hull_meV_per_atom": 7, "magnetic_order_without_4f_moments": "ferrimagnetic", "kind_of_order_is_decided_in_this_method": false}, "notes_on_the_results": {"notes": ["In 10²¹ V/m², Vzz comes out as −4.36 (asymmetry 0.76) at Tm1 and +6.57 (asymmetry 0.49) at Tm2. That isn't given as a value, since the 4f electrons are frozen as a round shell, which leaves out their own gradient.", "By Löwdin's projections, Co1's d orbitals hold 8.03 electrons, and dxy + dx²−y² − (dxz + dyz)/2 − dz² is −0.03, with z along the axis of Vzz; Co5's d orbitals hold 8.00 electrons, and dxy + dx²−y² − (dxz + dyz)/2 − dz² is 0.00, with z along the axis of Vzz; Co8's d orbitals hold 8.02 electrons, and dxy + dx²−y² − (dxz + dyz)/2 − dz² is 0.00, with z along the axis of Vzz. These counts move charge from anions to cations, so they compare only between sites with like neighbours, and to about 0.03 electron. A positive imbalance makes Vzz more positive, but uneven p orbitals, which aren't counted, often outweigh it.", "At P1, P2, P3, P4, P5, P6 and P7, a coarser mesh of k-points may change the gradient by up to a quarter, or by 0.04 × 10²¹ V/m² where it is small.", "The gradients are those of the magnetic state, whose order, uneven filling of the orbitals or slight distortion can give a site a gradient or an asymmetry that the structure's symmetry forbids. Where it makes a site's atoms differ, the largest is given. Vzz runs from −2.41 to −2.24 at Co1, from −2.02 to −1.71 at Co2, from −1.72 to −1.17 at Co3, from −1.89 to −1.56 at Co4, from −2.08 to −1.90 at Co5, from −1.90 to −1.62 at Co6, from −1.99 to −1.75 at Co7, from −2.02 to −1.49 at Co8, from −1.75 to −1.42 at Co9, from −1.72 to −1.31 at Co10, from −4.36 to −4.09 at Tm1, from +6.10 to +6.57 at Tm2, from −0.27 to +0.18 at P2, from −1.72 to −1.66 at P3, from +2.80 to +2.99 at P4, from −0.58 to −0.54 at P5, from +2.83 to +3.01 at P6 and from −0.35 to +0.28 at P7. An NQR line leaves out the hyperfine field of that order, which would split it.", "Where the asymmetry is near 1, Vzz's sign and axis say little.", "The remaining notes are on the crystal's structure and ground state.", "The magnetic order is undecided, since the lowest states are too close to rank with confidence.", "In its magnetic order, a distortion shifts atoms by up to 0.01 Å, which is averaged out in the structure that is given."]}, "run_times": {"this_property": ["Our DFT code, r²SCAN single point with electric field gradients, 2 runs (55 atoms, spin-polarised): 31 min (96 k-points) and 55 min (160 k-points) on 16 vCPUs (Intel Xeon).", "Our DFT code, r²SCAN single point (55 atoms, 224 k-points, spin-polarised): 39 min on 32 vCPUs (Intel Xeon).", "Together these used 44 vCPU-hours."]}}